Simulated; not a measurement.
{"formula": "GaP", "space_group": "P6_3mc", "property": "electronic permittivity and Born charges", "method": {"name": "HSE06 perturbation theory, with the ions held, on the structure from r²SCAN", "program": "dft", "known_error": "In our tests of HSE06 on 19 crystals without moments, the electronic permittivity was typically 2% from the measured one, and at worst 35% too low."}, "notes": ["The indices and the reflectance, at normal incidence, hold well below the gap and above the vibrations, and the polarisability is by Clausius and Mossotti's relation. A single permittivity is a mean over directions, and the single index and the reflectance follow from the mean electronic permittivity. The principal indices are listed lowest first, and the birefringence is their spread.", "Tensors have x along a and y in the plane of a and b, and a Born tensor is that of the atom at its site's listed position, with a row for each direction of the field.", "The structure's stability wasn't tested in HSE06.", "The remaining notes are on the crystal's structure and ground state.", "The gap in r²SCAN is typically 20 to 30% too narrow, by our tests."], "structure": {"cell": {"a": 3.843, "c": 6.334}, "sites": [["Ga", "2b", "1/3", "2/3", 0], ["P", "2b", "1/3", "2/3", 0.3739]], "relaxed_in": "r²SCAN", "starting_structure": "a calculated one from the Open Quantum Materials Database"}, "values": {"electronic_permittivity": 8.75, "refractive_index": 2.96, "principal_refractive_indices": [2.937, 2.937, 2.998], "birefringence": 0.06, "reflectance_below_the_gap": 0.245, "electronic_polarisability_Å3_per_formula_unit": 6.97, "electronic_permittivity_tensor": [[8.63, 0, 0], [0, 8.63, 0], [0, 0, 8.99]], "born_charges_e": [{"site": "Ga", "mean": 2.14, "tensor": [[2.09, 0, 0], [0, 2.09, 0], [0, 0, 2.25]]}, {"site": "P", "mean": -2.14, "tensor": [[-2.09, 0, 0], [0, -2.09, 0], [0, 0, -2.25]]}]}, "measured": ["Measured on GaP (cubic, F-43m): electronic permittivity 9.1.", "Measured on GaP (F-43m): electronic permittivity 9.08.", "Measured on GaP (F-43m): refractive index 3.31 (typical value).", "Measured on GaP (F-43m): refractive index 2.964 (at 10000 nm).", "Measured on GaP (F-43m): refractive index 3.45 (at 560 nm)."], "ground_state": {"method": "r²SCAN", "program": "dft", "energy_above_hull_meV_per_atom": 10, "magnetic_order": "none"}, "notes_on_the_results": {"notes": ["The remaining notes are on the crystal's structure and ground state.", "The crystal lies 10 meV per atom above another structure of this formula, a measured one (COD 9008846) in space group F-43m."]}, "run_times": {"this_property": ["HSE06 single point (4 atoms, 75 k-points): 4 s on 16 vCPUs (AMD EPYC).", "HSE06 DFPT permittivity and Born charges with their ground state (4 atoms, 75 k-points, 600-point k-mesh for the field's response in a reduced basis, 18-point k-mesh for the exact exchange in that response): 3.4 min on 16 vCPUs (AMD EPYC).", "Together these used 55 vCPU-minutes."]}}